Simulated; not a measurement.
{"formula": "Ba2CuTeO6", "space_group": "I4/mmm", "property": "phonon spectrum", "method": {"name": "harmonic phonons by finite displacements in r²SCAN", "program": "The DFT code for the forces and phonopy 4.13 for the interpolation, with our own scripts for the force constants and sums", "known_error": "In our tests of r²SCAN on magnetic insulators, mostly with a U, the highest optical frequency at Γ, without any longitudinal shift, was typically 1% from the measured one and at worst 35% (17 crystals), and the entropy, which lacks the spins' part, up to 22% too low (4)."}, "notes": ["The force constants are from frozen waves at 5 distinct wavevectors, on a superlattice that is at least 11 Å across.", "Its magnetic state has less symmetry than its space group, as has any distortion that comes with it, which can split modes, and where it makes two kinds of one named point, the softer is listed.", "The LO–TO splitting is from Born charges and ε∞ found by perturbation theory with PBEsol+U, on the crystal as relaxed in PBEsol+U, with a U of 7 eV on Cu, so the longitudinal modes and the highest frequency are less sure than the rest.", "The sums over the modes are given whether or not the crystal survives to each temperature, and leave out anharmonicity, thermal expansion and the spins' part.", "An instability between the calculated wavevectors could be missed, as could a weak one to a uniform strain.", "The Debye temperature is that of a Debye spectrum with the same mean frequency, and can lie far from the usual one, which rests on the sound waves.", "The dispersion's lines are in the reciprocal axes of the conventional cell, and run from Γ up to the wave that doubles the primitive cell. A point with * is interpolated, which is least sure for the lowest branches, and can make a real mode imaginary. At ζ = 0 the longitudinal modes have their shift for that direction. The moments make some equivalent directions unlike. Each line is only one of those, and its indices don't say which.", "Wavevectors q are in the reciprocal axes of the conventional cell.", "The values leave out spin–orbit coupling.", "The remaining notes are on the crystal's structure and ground state.", "A real form can lie above another if it is made at high pressure or temperature. DFT can also misrank two forms, as r²SCAN puts rutile above anatase, and hcp Co above bcc.", "r²SCAN can choose the wrong magnetic order, or give one to a crystal that really has none."], "caution": "The crystal's structure or ground state is in some doubt; see the notes after the results.", "structure": {"cell": {"a": 5.588, "c": 8.729}, "sites": [["Ba", "4d", 0, 0.5, 0.25], ["Cu", "2a", 0, 0, 0], ["Te", "2b", 0, 0, 0.5], ["O", "4e", 0, 0, 0.2813], ["O", "8h", 0.2524, 0.2524, 0]], "relaxed_in": "r²SCAN", "starting_structure": "a measured one from the Crystallography Open Database"}, "values": {"has_imaginary_modes": false, "highest_frequency_cm-1": 696, "optical_frequencies_at_gamma_cm-1": [51, 98, 99, 102, 126, 138, 138, 141, 150, 150, 221, 230, 230, 265, 265, 321, 352, 352, 357, 380, 380, 485, 559, 584, 584, 629, 690], "frequencies_at_zone_boundary_cm-1": {"q = (1/2, 0, 1/2)": [76, 79, 90, 99, 108, 109, 138, 143, 148, 152, 169, 183, 193, 220, 220, 230, 255, 306, 331, 342, 350, 375, 417, 426, 546, 555, 574, 608, 679, 686], "q = (1/2, 1/2, 0)": [82, 89, 90, 97, 98, 133, 151, 152, 153, 154, 163, 180, 221, 222, 229, 251, 283, 289, 302, 329, 372, 377, 432, 444, 536, 585, 589, 629, 653, 667], "q = (0, 0, 1)": [86, 86, 93, 93, 98, 98, 103, 131, 131, 140, 183, 186, 186, 234, 235, 249, 273, 273, 365, 365, 370, 371, 392, 399, 486, 587, 587, 637, 648, 690]}, "dispersion_cm-1": {"(ζ, 0, 0)": {"ζ = 0": [0, 0, 0, 51, 98, 99, 102, 126, 138, 141, 146, 150, 150, 221, 230, 265, 265, 268, 321, 352, 357, 380, 380, 420, 485, 559, 584, 629, 674, 690], "ζ = 1/2*": [77, 80, 87, 97, 102, 126, 135, 140, 151, 159, 162, 187, 191, 220, 222, 241, 244, 306, 333, 343, 348, 376, 414, 426, 546, 555, 560, 633, 676, 679], "ζ = 1": [86, 86, 93, 93, 98, 98, 103, 131, 131, 140, 183, 186, 186, 234, 235, 249, 273, 273, 365, 365, 370, 371, 392, 399, 486, 587, 587, 637, 648, 690]}, "(ζ, ζ, 0)": {"ζ = 0": [0, 0, 0, 51, 98, 99, 102, 126, 138, 141, 146, 150, 150, 221, 230, 265, 265, 268, 321, 352, 357, 380, 380, 420, 485, 559, 584, 629, 674, 690], "ζ = 1/4*": [65, 75, 97, 103, 105, 111, 129, 131, 141, 149, 152, 175, 179, 225, 233, 234, 272, 277, 328, 329, 368, 378, 407, 430, 524, 561, 584, 628, 664, 679], "ζ = 1/2": [82, 89, 90, 97, 98, 133, 151, 152, 153, 154, 163, 180, 221, 222, 229, 251, 283, 289, 302, 329, 372, 377, 432, 444, 536, 585, 589, 629, 653, 667]}, "(0, 0, ζ)": {"ζ = 0": [0, 0, 0, 51, 98, 99, 102, 138, 138, 139, 150, 150, 212, 221, 230, 230, 265, 265, 352, 352, 357, 379, 380, 380, 485, 559, 584, 584, 679, 690], "ζ = 1/2*": [55, 55, 71, 78, 94, 110, 110, 132, 135, 135, 163, 163, 199, 232, 233, 235, 268, 269, 357, 357, 375, 378, 378, 389, 486, 585, 586, 595, 663, 696], "ζ = 1": [86, 86, 93, 93, 98, 98, 103, 131, 131, 140, 183, 186, 186, 234, 235, 249, 273, 273, 365, 365, 370, 371, 392, 399, 486, 587, 587, 637, 648, 690]}}, "density_of_states": {"bin_width_cm-1": 40, "percent_of_modes": [0, 4, 15, 14, 10, 8, 6, 3, 7, 7, 6, 0, 1, 3, 6, 3, 5, 2]}, "mean_frequency_cm-1": 293, "mean_frequency_by_element_cm-1": {"Ba": 112, "Cu": 184, "Te": 251, "O": 379}, "debye_temperature_of_the_mean_frequency_K": 563, "widest_gap_cm-1": 41, "branch_groups": [{"branches": 24, "range_cm-1": [0, 444], "kinetic_energy_percent": {"O": 51, "Ba": 25, "Cu": 12, "Te": 11}}, {"branches": 6, "range_cm-1": [485, 696], "kinetic_energy_percent": {"O": 95}}], "zero_point_energy_meV_per_atom": 54.5, "vibrational_free_energy_meV_per_atom": {"50 K": 54, "100 K": 52, "200 K": 40, "298 K": 19, "600 K": -84, "1000 K": -277}, "vibrational_entropy_J_per_K_mol_atoms": {"50 K": 1.9, "100 K": 7.0, "200 K": 16.7, "298 K": 24.2, "600 K": 39.8, "1000 K": 52.1}, "isochoric_heat_capacity_J_per_K_mol_atoms": {"50 K": 4.4, "100 K": 10.5, "200 K": 17.3, "298 K": 20.5, "600 K": 23.6, "1000 K": 24.4}, "isochoric_specific_heat_at_298_K_J_per_g_K": 0.365, "mean_on_site_force_constant_N_per_m": {"Ba": 115, "Cu": 146, "Te": 662, "O": 166}, "rms_displacement_along_one_axis_at_298_K_Å": {"Ba": 0.077, "Cu": 0.077, "Te": 0.056, "O": 0.095}, "rms_displacement_along_one_axis_at_0_K_Å": {"Ba": 0.035, "Cu": 0.041, "Te": 0.028, "O": 0.061}, "rms_displacement_by_axis_at_298_K_Å": {"Ba": {"c": 0.083, "perpendicular to c": 0.073}, "Cu": {"c": 0.099, "perpendicular to c": 0.063}, "Te": {"c": 0.061, "perpendicular to c": 0.054}, "O": {"c": 0.103, "perpendicular to c": 0.091}}}, "ground_state": {"method": "r²SCAN", "program": "dft", "energy_above_hull_meV_per_atom": 7, "magnetic_order": "antiferromagnetic"}, "notes_on_the_results": {"notes": ["The optical frequencies at Γ are without the shift of the longitudinal modes, which takes none above the highest.", "The zone's boundary is listed only where a wave doubles the cell. The softest mode there has 72% of its kinetic energy on Ba and 19% on Te, and moves the atoms mostly along c. Ba moves furthest.", "The forces are those of its calculated antiferromagnetic order at 0 K.", "The remaining notes are on the crystal's structure and ground state.", "The crystal's relaxation began in space group I4/m with 10 atoms in the primitive cell, and ended within 0.03 Å of the higher symmetry of space group I4/mmm.", "The crystal lies 7 meV per atom above another structure of this formula, one from the Materials Project in space group P-1.", "Without a U, the gap in r²SCAN of a compound with moments on an open d shell can be several times too narrow."]}, "run_times": {"this_property": ["r²SCAN single point, 47 runs (spin-polarised): from 16 s (20 atoms, 108 k-points) to 60 s (40 atoms, 54 k-points) on 16 vCPUs, summing to 30 min.", "PBEsol+U single point, 4 runs (20 atoms, spin-polarised): from 13 s (30 k-points, light settings) to 20 s (32 k-points) on 4 vCPUs (AMD EPYC), summing to 65 s.", "PBEsol+U single point (20 atoms, 240 k-points, spin-polarised): 22 s on 16 vCPUs (AMD EPYC).", "PBEsol+U search for the lowest filling of the orbitals, 2 runs (20 atoms, 8 k-points, spin-polarised, light settings): 7 to 11 s each on 4 vCPUs (AMD EPYC).", "PBEsol+U relaxation, 2 runs (20 atoms, spin-polarised): 17 s (150 k-points, 2 steps) and 28 s (72 k-points, 7 steps) on 16 vCPUs (AMD EPYC).", "PBEsol+U single point with band energies, 3 runs (20 atoms, 150 k-points, spin-polarised): from 14 s (bands at 45 k-points) to 34 s (bands at 169 k-points) on 16 vCPUs (AMD EPYC), summing to 64 s.", "PBEsol+U DFPT permittivity and Born charges with their ground state (20 atoms, 96 k-points, 384-point k-mesh for the field's response in a reduced basis, spin-polarised): 8.2 min on 16 vCPUs (AMD EPYC).", "phonopy, phonon spectrum and thermal properties from given force constants (10 atoms): 3 s on 4 vCPUs (AMD EPYC).", "phonopy, phonon density of states from given force constants (10 atoms): 3 s on 4 vCPUs (AMD EPYC).", "phonopy, phonon dispersion from given force constants (10 atoms): 1 s on 4 vCPUs (AMD EPYC).", "Together these used 11 vCPU-hours."]}}